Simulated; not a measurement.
{"formula": "NiMn2SnO6", "space_group": "P1", "property": "relaxed structure and formation energy", "method": {"name": "r²SCAN+U (U = 2.4 eV on Ni and 1.7 eV on Mn)", "program": "dft", "known_error": "On oxides and halides with a U in our tests, it missed measured formation enthalpies by 0.03 eV per atom and volumes by 1% on average. Its competing phases and elements may have used any of our builds. Put on one zero, their energies agreed within 0.13 meV per atom in nine of ten, but about one magnetic run in fifty ended in another state."}, "notes": ["A learned potential took the relaxation's first steps, and DFT finished it. No distortion of lower symmetry was looked for, except any that an order of spins or orbitals brings, so the crystal may be unstable against one.", "The values with spin–orbit coupling rest on a further run, with no atom moved and the spins started along c. All the others leave it out.", "The hull is built from a list of measured and predicted phases of these elements, in the same method. Most of those were relaxed by a learned potential and then loosely by DFT, which in a few left the potential's cell as it was.", "The energies of the metals with a U, and of O₂, F₂ and Cl₂, each have a shift that is fitted to measured formation enthalpies.", "A label such as Mn1 counts that element's sites, in the structure's order.", "The formation energy is relative to Ni's fitted energy, Mn's fitted energy, grey Sn and O₂'s fitted energy.", "Our list of phases has no other structure of this formula, so none was compared.", "In our tests on oxides, the gap in r²SCAN with a U missed measured ones by 0.5 eV on average, and was about as often too wide as too narrow.", "r²SCAN+U can choose the wrong magnetic order, or give one to a crystal that really has none."], "caution": "Some of these results are doubtful; see the notes after them.", "structure": {"cell": {"a": 5.125, "b": 5.17, "c": 5.452, "alpha": 64.54, "beta": 62.16, "gamma": 60.52}, "sites": [["Ni", "1a", 0, 0, 0], ["Mn", "1a", 0.2953, 0.2949, 0.1045], ["Mn", "1a", 0.7938, 0.7975, 0.6083], ["Sn", "1a", 0.4953, 0.5005, 0.4967], ["O", "1a", 0.0957, 0.3987, 0.8289], ["O", "1a", 0.176, 0.8916, 0.3312], ["O", "1a", 0.4187, 0.7098, 0.7952], ["O", "1a", 0.5737, 0.2081, 0.2957], ["O", "1a", 0.6876, 0.0957, 0.8051], ["O", "1a", 0.9026, 0.5869, 0.3128]], "relaxed_in": "r²SCAN+U (U = 2.4 eV on Ni and 1.7 eV on Mn)", "before_relaxation": {"source": "a calculated one from the Alexandria database", "space_group": "P1", "cell": {"a": 5.202, "b": 5.24, "c": 5.528, "alpha": 64.36, "beta": 62.16, "gamma": 60.47}, "sites": [["Ni", "1a", 0, 0, 0], ["Mn", "1a", 0.2957, 0.2951, 0.1056], ["Mn", "1a", 0.7933, 0.7973, 0.6087], ["Sn", "1a", 0.4947, 0.501, 0.4971], ["O", "1a", 0.0965, 0.3988, 0.8276], ["O", "1a", 0.1763, 0.8929, 0.329], ["O", "1a", 0.4157, 0.7087, 0.7972], ["O", "1a", 0.5766, 0.2061, 0.297], ["O", "1a", 0.6889, 0.0948, 0.8073], ["O", "1a", 0.9014, 0.5876, 0.3139]]}}, "values": {"formation_energy_eV_per_atom": -1.787, "energy_above_hull_meV_per_atom": 69, "band_gap_eV": 0.43, "gap_is_direct": true, "least_direct_gap_eV": 0.43, "density_g_per_cm3": 5.93, "volume_Å3_per_atom": 10.74, "magnetic_order": "ferrimagnetic", "kind_of_order_is_decided_in_this_method": true, "net_moment_μB_per_formula_unit": 6.0, "formation_energy_with_spin_orbit_eV_per_atom": -1.784, "band_gap_with_spin_orbit_eV": 0.44, "dimensions_of_bonding": 3, "is_polar": true, "nearest_neighbours_Å": {"Mn–O": 1.89, "Sn–O": 2.02, "Ni–O": 2.03}, "neighbours": {"Ni": "6 O at 2.03 to 2.20 Å [NiO₆ octahedron, angles 75 to 105°]", "Mn1 and Mn2": "6 O at 1.89 to 2.25 Å [MnO₆ octahedron, uneven bonds, angles 80 to 100°]", "Sn": "6 O at 2.02 to 2.16 Å [SnO₆ octahedron, angles 75 to 105°]", "O1, O2, O5 and O6": "2 Mn at 1.95 to 2.14 Å, 1 Ni at 2.07 to 2.20 Å and 1 Sn at 2.03 to 2.16 Å", "O3 and O4": "2 Mn (1 at 1.89 to 1.92 and 1 at 2.24 to 2.25 Å), 1 Ni at 2.03 to 2.10 Å and 1 Sn at 2.02 to 2.11 Å"}, "shortest_distances_of_other_pairs_Å": {"Mn–Sn": 2.83, "Ni–Mn": 2.84, "Mn–Mn": 3.68, "Ni–Sn": 3.69}, "lowest_mixture_of_other_formulas": [{"formula": "NiMn2O4", "space_group": "P4_122", "share_of_atoms": 0.7, "formation_energy_eV_per_atom": -1.807, "structure_is_by_analogy": true}, {"formula": "SnO2", "space_group": "P4_2/mnm", "share_of_atoms": 0.3, "formation_energy_eV_per_atom": -1.968, "structure_is_from": "the Materials Project"}], "energy_above_that_mixture_meV_per_atom": 69}, "notes_on_the_results": {"notes": ["Through its 6 O, Ni shares a face with 1 Mn, edges with 3 Mn, and corners with 3 Mn and 6 Sn. Through its 6 O, Mn1 shares a face with 1 Sn, edges with 3 Ni, and corners with 6 Mn (Mn–O–Mn 134 to 138°) and 3 Sn. Through its 6 O, Mn2 shares a face with 1 Ni, edges with 3 Sn, and corners with 3 Ni and 6 Mn (Mn–O–Mn 134 to 138°). Through its 6 O, Sn shares a face with 1 Mn, edges with 3 Mn, and corners with 6 Ni and 3 Mn.", "Occupations of the d shells' natural orbitals, out of 1 for each spin, with U = 1.7 eV on Mn and 2.4 eV on Ni: Ni, majority 1.00 × 3, 0.99 × 2 and minority 1.00, 0.99 × 2, 0.15, 0.13; Mn1, majority 1.00 × 2, 0.99, 0.96, 0.53 and minority 0.22, 0.14, 0.07, 0.06, 0.05; Mn2, majority 1.00, 0.99 × 2, 0.96, 0.51 and minority 0.23, 0.14, 0.08, 0.07, 0.05.", "The electrons with a U may settle in several states, and this is the lowest that a search found in this cell.", "The band gap is direct, at a point near k = (0.71, 0.36, 0.36). Both edges of the gap belong to the majority spin. Here k is in the reciprocal axes of the conventional cell."]}, "run_times": {"relaxation_and_ground_state": ["The learned potential PET-OMat, first guess at the structure, which DFT may not use (10 atoms): 10 s on 4 vCPUs (AMD EPYC).", "r²SCAN+U single point, 4 runs (10 atoms, spin-polarised): from 16 s (48 k-points, light settings) to 33 s (100 k-points) on 4 vCPUs (AMD EPYC), summing to 92 s.", "r²SCAN+U single point, 39 runs (spin-polarised): from 11 s (10 atoms, 180 k-points, light settings) to 31 s (10 atoms, 392 k-points) on 16 vCPUs (AMD EPYC), summing to 12 min.", "r²SCAN+U search for the lowest filling of the orbitals, 2 runs (10 atoms, 3×3×3 k-mesh, spin-polarised, light settings): 19 to 37 s each on 4 vCPUs (AMD EPYC).", "r²SCAN+U relaxation, 4 runs (spin-polarised): from 32 s (10 atoms, 180 k-points, 6 steps) to 67 s (20 atoms, 48 k-points, 7 steps) on 16 vCPUs (AMD EPYC), summing to 3.2 min.", "r²SCAN+U single point with band energies, 4 runs (10 atoms, spin-polarised): from 15 s (5×5×5 k-mesh, bands at 20 k-points) to 56 s (392 k-points, bands at 656 k-points) on 16 vCPUs (AMD EPYC), summing to 2.0 min.", "r²SCAN+U+SOC single point with band energies (10 atoms, 5×5×5 k-mesh, bands at 20 k-points): 1.8 min on 16 vCPUs (AMD EPYC).", "Together these used 5.3 vCPU-hours."]}}